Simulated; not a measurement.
{"formula": "Ba2AuZn", "space_group": "R3m", "property": "electric field gradients and quadrupole couplings", "method": {"name": "r²SCAN+rVV10", "program": "dft", "known_error": "In our tests on 74 crystals, 83 quadrupole couplings of various elements lay typically 10% from the measured ones, and within 25% four times in five, though small ones can be far off."}, "notes": ["The gradients are for atoms at rest. Vzz is the tensor's principal value of largest size. A coupling is the size of eQVzz/h, for the isotope's tabulated quadrupole moment Q (Stone, IAEA, INDC(NDS)-0833, 2021). A site's number counts its element's sites in the structure's order. The gradients are calculated with harder PAW data than usual, which can change the gradients at elements other than Au by about a tenth.", "Spin–orbit coupling is left out, which can move the gradients at and beside Au. In our tests it moved some heavy elements' by next to nothing, and Bi's in Bi₂Se₃ by over half."], "caution": "Some of these results are doubtful; see the notes after them.", "values": {"sites": {"Ba1": {"Vzz_1e21_V_per_m2": -1.65, "asymmetry": 0.0, "isotope": "137Ba", "quadrupole_coupling_size_MHz": 9.41, "highest_NQR_line_MHz": 4.7}, "Ba2": {"Vzz_1e21_V_per_m2": -1.39, "asymmetry": 0.0, "isotope": "137Ba", "quadrupole_coupling_size_MHz": 7.92, "highest_NQR_line_MHz": 3.96}, "Zn": {"Vzz_1e21_V_per_m2": 7.27, "asymmetry": 0.0, "isotope": "67Zn", "quadrupole_coupling_size_MHz": 21.4, "highest_NQR_line_MHz": 6.43}}}, "structure": {"cell": {"a": 4.638, "c": 25.004}, "sites": [["Ba", "3a", 0, 0, 0], ["Ba", "3a", 0, 0, 0.1678], ["Au", "3a", 0, 0, 0.4172], ["Zn", "3a", 0, 0, 0.7506]], "relaxed_in": "r²SCAN+rVV10", "starting_structure": "a calculated one from the Alexandria database"}, "ground_state": {"method": "r²SCAN+rVV10", "program": "dft", "energy_above_hull_meV_per_atom": 20, "magnetic_order": "none"}, "notes_on_the_results": {"notes": ["By Löwdin's projections, Au's d orbitals hold 9.70 electrons, and dxy + dx²−y² − (dxz + dyz)/2 − dz² is 0.00, with z along the axis of Vzz. These counts move charge from anions to cations, so they compare only between sites with like neighbours, and to about 0.03 electron. A positive imbalance makes Vzz more positive, but uneven p orbitals, which aren't counted, often outweigh it.", "At Ba1, Ba2 and Zn, a coarser mesh of k-points may change the gradient by up to a quarter, or by 0.04 × 10²¹ V/m² where it is small."]}, "run_times": {"this_property": ["r²SCAN+rVV10 single point with electric field gradients, 2 runs (4 atoms, 800 eV cutoff): 46 s (2,916 k-points) and 98 s (6,912 k-points) on 16 vCPUs (AMD EPYC).", "r²SCAN+rVV10 single point (4 atoms, 1,728 k-points): 56 s on 4 vCPUs (AMD EPYC).", "Together these used 42 vCPU-minutes."]}}